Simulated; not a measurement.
{"formula": "Mg3Se2S", "space_group": "Cc", "property": "point defect", "of": {"defect": "interstitial S"}, "method": {"name": "DD-RSH-CAM supercell at one k-point, with the atoms held where r²SCAN+rVV10 left them after a search in PBEsol, and corrected for its size", "program": "VASP 6.6.1, with our DFT code for the band gap and the permittivities, and pydefect 0.10.1 for the correction", "known_error": "This sort of defect wasn't checked systematically, but donors' levels deeper than 0.1 eV were 0.4 eV from measured ones on average, and anion vacancies' 0.2 eV."}, "notes": ["Charges from +4 to −2 were calculated, in a supercell of 48 atoms whose images lie 10.9 Å apart. There, at one mean-value k-point, away from Γ, VASP relaxed 23 defect structures with PBEsol, and then, with r²SCAN+rVV10, the best at each charge that the defect held. A relaxation stops, often at its first step in the second functional, once it is predicted to gain under 4 meV more in the first or 8 meV in the second, and that gain is counted. One that runs out of steps may have up to 50 meV left. The size correction (after Kumagai and Oba) uses a static permittivity of 6.5.", "The remaining notes are on the crystal's structure and ground state.", "The gap in r²SCAN+rVV10 is typically 20 to 30% too narrow, by our tests."], "caution": "Some of these results are doubtful; see the notes after them.", "structure": {"cell": {"a": 7.143, "b": 12.379, "c": 7.138, "beta": 109.4}, "sites": [["Mg", "4a", 0, 0.0774, 0], ["Mg", "4a", 0.0032, 0.2436, 0.5133], ["Mg", "4a", 0.0176, 0.4162, 0.0138], ["Se", "4a", 0.3811, 0.0839, 0.1337], ["Se", "4a", 0.3824, 0.2525, 0.6336], ["S", "4a", 0.3818, 0.4186, 0.1342]], "relaxed_in": "r²SCAN+rVV10", "starting_structure": "a calculated one from the Alexandria database"}, "values": {"host_band_gap_eV": 4.81, "stable_charges": null, "transition_levels": [{"charges": "+2/0", "above_valence_band_eV": null, "below_conduction_band_eV": null}, {"charges": "0/-2", "above_valence_band_eV": 3.61, "below_conduction_band_eV": 1.19}]}, "ground_state": {"method": "r²SCAN+rVV10", "program": "our DFT code", "energy_above_hull_meV_per_atom": 39, "magnetic_order": "none"}, "notes_on_the_results": {"notes": ["VASP then ran DD-RSH-CAM on six of the defect's structures and on the perfect cell, with the atoms held. Those are the states that were stable in r²SCAN or might become so, and the hybrid hasn't tested any other charge. The valence-band top is the perfect cell's highest level, moved by r²SCAN's step from its k-point to the true top, and the gap of 4.8 eV is DD-RSH-CAM's by our DFT code. DD-RSH-CAM's share of exact exchange falls from 100% at short range to 24% at long range, which is the inverse of the crystal's electronic permittivity, and is half way between at 0.4 Å.", "The study in r²SCAN has these doubts. At a charge of +1, but for the move of the valence-band top to HSE06's, holes are bound hardly more deeply than in the perfect crystal, if at all, and may lie on the host. So that charge isn't counted. Whether a charge more positive than 0 is stable isn't known, since that turns on an energy that this method can't give. The hybrid ran only on its structures, so a level beside a charge of +1 isn't settled here either.", "As the Fermi level rises through the gap, the defect's charge seems to go from +2 to 0, then −2. (+2/0) isn't settled, and came out 1.17 eV above the valence-band top and 3.63 eV below the conduction-band bottom. It takes more than one electron at once, but there the charge +1 lies 0.07 eV higher, so near that a negative U isn't shown. (0/−2) lies 3.61 eV above the valence-band top and 1.19 eV below the conduction-band bottom. It takes more than one electron at once (negative U), and there the charge −1 lies 0.34 eV higher.", "Counting from the valence-band top, the study from r²SCAN+rVV10's energies, in HSE06's gap of 3.8 eV, has (+2/+1) at 0.53 eV; (+1/0) at 0.65 eV; (0/−2) at 3.00 eV. That puts (+2/+1) 3.32 eV, (+1/0) 3.20 eV and (0/−2) 0.85 eV below HSE06's conduction-band bottom. Not all of that study's levels are settled.", "At a charge of −2, it has 4 Mg at 2.34 Å. At a charge of 0, it has 1 Se at 2.28 Å and 3 Mg at 2.40 to 2.53 Å, and one Se atom has moved 1.3 Å away from it. At a charge of +2, it has 2 Se at 2.28 Å, and one Mg atom has moved 2.1 Å away from it.", "At a charge of +3, DD-RSH-CAM leaves a force of 0.8 eV/Å, net of any in the perfect cell, on an atom of a localised state that misses being stable by 0.24 eV, so that state might gain up to some tenths of an eV by relaxing.", "At a charge of +4 at least one starting structure didn't settle, or rearranged the whole cell, and is left out.", "Only its likeliest places were calculated, so a lower one may have been missed. At a charge of +2 it has pushed one Mg so far that it may have taken that atom's site, and left that atom as the interstitial. The two may then cost less apart. Only the nearest neighbours are listed, so longer bonds may be left out."]}, "run_times": {"this_property": ["Our DFT code, r²SCAN DFPT permittivity and Born charges with their ground state (12 atoms, 36 k-points, further k-points of its own for the field's response): 87 s on 4 vCPUs (Intel Xeon Platinum 8259CL).", "Our DFT code, RPA@r²SCAN dielectric matrix at one q-point with its ground state (12 atoms, 3 k-points, 1,242 empty bands, 150 eV screening cutoff): 40 s on 16 vCPUs (AMD EPYC).", "Our DFT code, DD-RSH-CAM single point (12 atoms, 3×3×3 k-mesh): 36 s on 16 vCPUs (AMD EPYC).", "Our DFT code, DD-RSH-CAM's screened stand-in single point with band energies (12 atoms, 3×3×3 k-mesh, bands at 3 k-points): 75 s on 16 vCPUs (AMD EPYC).", "Our DFT code, r²SCAN single point (12 atoms, 36 k-points): 11 s on 4 vCPUs (Intel Xeon Platinum 8488C).", "Our DFT code, r²SCAN single point (12 atoms, 135 k-points): 3 s on one H100 GPU.", "Our DFT code, r²SCAN single point with band energies, 3 runs (12 atoms): from 11 s (36 k-points, bands at 13 k-points) to 34 s (36 k-points, bands at 78 k-points) on 4 vCPUs, summing to 62 s.", "Our DFT code, HSE06 single point with band energies (12 atoms, 3×3×3 k-mesh, bands at 3 k-points): 65 s on 16 vCPUs (AMD EPYC).", "Our DFT code, r²SCAN DFPT Γ-point phonons, permittivity and Born charges with their ground state (12 atoms, 36 k-points, further k-points of its own for the field's response): 52 s on 16 vCPUs (AMD EPYC).", "pydefect, finite-size charge corrections, 29 runs: 2 to 3 s each on 4 vCPUs, summing to 70 s.", "Its runs, timed or not, include those on the perfect crystal, and the semilocal search for the defect's structures."]}}